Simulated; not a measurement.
{"subject": "Diffusion of one Mo adatom on Cu(100) with W in a quarter of its top layer", "series": ["Adatoms on Cu(100) with W in a quarter of its top layer, in which the adatom changes", "Mo adatoms on Cu(100), with a solute in a quarter of its top layer, in which the solute changes"], "substrate": "The cell has Cu₇₆W₄ and one adatom, in 10.08 × 10.08 Å at 90°, and is 22.6 Å high. It was cut from the fcc crystal (a = 3.564 Å in PBEsol), with close-packed rows along x, and its lowest 32 atoms are held. The added element's arrangement is a chosen model, p(2×2), and wasn't compared with others, such as mixed, clustered or misfitted ones. In PBEsol the slab's moments of over 0.3 μB are of both signs. The clean slab was relaxed in each semilocal method, also from one random shake, which found nothing lower by over 0.02 eV. The lowest site's slab was also relaxed without its adatom. It ended under that clean slab, by 0.51 eV in PBEsol (with atoms moved by up to 1.3 Å), 0.38 eV in r²SCAN+rVV10 (with atoms moved by up to 1.3 Å) and 0.48 eV in RPBE (with atoms moved by up to 1.4 Å). So there adsorption energies count from that reconstructed layer, which this cell's size may select, and whose arrangement the site may or may not share. The clean surface's other values, the changes from it and the names of places are of the first structure. No other reconstruction was tried, whatever the real face does.", "method": {"PBEsol": "Plane-wave PAW in the DFT code, with a cutoff of 420 eV (the middle of a smooth one), 3 × 3 k-points centred on Γ, Gaussian smearing of 0.15 eV extrapolated to zero, and a dipole correction. Spin is collinear, with a free moment. Each site and saddle is converged to 0.03 eV/Å on DFT's own forces, and each saddle's DFT curvature along its path is negative or nearly zero, unless a doubt says otherwise. Forces had an SCF tolerance of 1e-6 eV an atom, which is looser than the default. Each energy had the default, and the program's search for lower electronic states. In a magnetic slab that search keeps the order of the slab's moments.", "r²SCAN+rVV10": "Converged in the same way at its own lattice constant (-0.1%), with a cutoff of 450 eV. Its points began at PBEsol's, and it had no search of its own for other sites or paths.", "RPBE": "Converged in the same way at its own lattice constant (+3.1%), with a cutoff of 420 eV. PBEsol's points didn't give its barriers, so it had a search of its own, from those paths.", "search": "The learned potential PET-MAD-S v1.6.0 and then PET-OMAD-S v1.0.0, corrected to this case's 119 PBEsol points, proposed the structures. From 9 unlike places it found 6 sites and traced 36 paths between sites, and 16 exchanges with one surface atom, of which DFT followed the lowest if it came within about 0.6 eV of the hops. Every energy here is DFT's, but which sites a saddle joins, and the stability of each point in other directions, rest on that corrected potential.", "left_out": "The energies have no zero-point or thermal part, and no spin–orbit coupling. The cell is neutral, and the surface has no defects but those named."}, "known_errors": ["No measurement on a strained, capped, alloyed or partly covered metal was compared. Against 87 measured barriers on flat faces, mostly of metals, r²SCAN+rVV10's median error is 26% (0.08 eV), more often too high than too low, which misses our mark of 20%. Between cases that share an adatom or a substrate and differ by over 0.1 eV, it has the right order in 169 of 186 pairs, with a mean error of 47% of the mean difference. The measurements have errors too, and those of different laboratories sometimes differ severalfold. On the 67 that all three have, the median errors are 25% in r²SCAN+rVV10, 26% in PBEsol and 19% in RPBE.", "Against 26 measured adsorption energies of metal atoms, nearly all on metals, r²SCAN+rVV10's median error is 26% (0.53 eV; always guessing the measured median gives 15%), and it binds too strongly in 21. That misses our mark of 10%.", "A harder search from other starts, begun on another potential, was made for 24 random cases of this sort. It changed none of 31 barriers by over 0.03 eV, and 2 more had a value in only one of the searches. Rearranged structures are only met by chance, and it met one over 0.1 eV below the usual search's lowest in 1 of those cases. In one its lowest site was 1.6 eV (20%) higher.", "In 15 random cases on flat metals, two more layers with a finer k-mesh and more vacuum changed barriers by a mean of 0.01 eV (2% of their mean size) and at most 0.03 eV, and adsorption energies by a mean of 0.04 eV (1% or less of their mean size) and at most 0.14 eV. In 1 case the larger cell gave no barrier. In one more the two cells' lowest sites were unlike structures, 2.8 eV apart.", "In 11 random cases on flat metals, a wider cell changed barriers by a mean of 0.01 eV (3% of their mean size) and at most 0.07 eV, and adsorption energies by a mean of 0.04 eV (1% of their mean size) and at most 0.11 eV. In one more the two cells' lowest sites were unlike structures, 1.1 eV apart."], "meanings": "An adsorption energy is from the clean slab and the free atom, and is negative where the atom binds. A barrier for hopping is the highest saddle on the lowest route that was found from the adatom's lowest site to a copy of it, less that site's energy. A structure counts as rearranged, and not as a site, if an atom of the slab has left its place, or if the adatom lies over 2 Å below where it would touch the slab from above (by covalent radii).", "doubts": ["Some of these results are doubtful; see the notes after them."], "energies_eV": {"adsorption energy": {"PBEsol": -5.857, "r²SCAN+rVV10": -4.68, "RPBE": -4.565}, "adsorption energy in the rearranged structure": {"PBEsol": -6.721}}, "not_found": ["The barrier for hopping in the easiest direction isn't given in PBEsol and r²SCAN+rVV10, as PBEsol's lowest route slides a whole endless row of the surface, which only so small a cell allows. That route's top lies 0.69 and 0.78 eV above the site.", "The barrier for hopping in the easiest direction isn't given in RPBE, as its route's highest saddle is a slide of the surface's rows, with the adatom still at its site.", "The barrier for exchange with a surface atom isn't given in PBEsol and r²SCAN+rVV10, as PBEsol's lowest route slides a whole endless row of the surface, which only so small a cell allows. That route's top lies 0.47 and 0.58 eV above the site.", "The barrier for exchange with a surface atom isn't given in RPBE, as a structure that it uses has a whole endless row of the surface slid along, which only so small a cell allows.", "The energy after an exchange from the adatom's lowest site isn't given in PBEsol, as a structure that it uses has a whole endless row of the surface slid along, which only so small a cell allows."], "agreement_between_methods": ["The adsorption energy spans 1.292 eV among these 3 methods, or 26% of their mean size.", "They agree on the sign of each energy that more than one of them gives."], "sites_and_saddles_in_PBEsol": {"lowest site": {"nearest_neighbours_A": "1 W at 2.18", "height_over_the_clean_slab's_outermost_atom_A": 1.42, "most_displaced_atom_of_the_slab": "Cu, by 1.32 Å, with its neighbours 1 Cu at 2.47, 1 Cu at 2.50, 1 Cu at 2.52, 1 Cu at 2.58, 2 Cu at 2.59, 1 W at 2.66, 1 W at 2.68 Å", "adatom's_Bader_charge_e": 0.25, "adatom's_Hirshfeld_moment_muB_along_the_top_layer's": 0.0, "atoms_around_the_adatom_A": "Mo 0.00 0.00 0.00; W 1.18 1.23 -1.37; Cu -1.46 1.30 -1.50; Cu 1.15 -1.62 -1.47; Cu -1.42 -1.63 -1.43; Cu -0.13 -0.22 -3.19; Cu -0.08 3.59 -1.18; Cu 2.41 -0.21 -3.24; Cu -0.13 2.31 -3.37; Cu -2.62 -0.22 -3.25; Cu 3.70 1.22 -1.52"}, "saddle of the hop, whose barrier isn't given": {"energy_over_the_lowest_site_eV": 0.692, "nearest_neighbours_A": "1 W at 2.18", "height_over_the_clean_slab's_outermost_atom_A": 1.42, "most_displaced_atom_of_the_slab": "Cu, by 0.95 Å, with its neighbours 1 Cu at 2.41, 2 Cu at 2.44, 1 W at 2.55, 2 Cu at 2.64 Å", "adatom's_Bader_charge_e": 0.25, "adatom's_Hirshfeld_moment_muB_along_the_top_layer's": 0.0, "adatom's_rough_share_of_the_motion_along_the_path": 0.0, "atoms_around_the_adatom_A": "Mo 0.00 0.00 0.00; W -1.19 1.20 -1.38; Cu -1.23 -1.57 -1.46; Cu 1.58 1.23 -1.46; Cu 1.54 -1.54 -1.42; Cu 0.19 -0.19 -3.18; Cu -3.59 -0.57 -1.27; Cu 0.57 3.59 -1.27; Cu -2.34 -0.14 -3.34; Cu 0.14 2.34 -3.34"}, "saddle of the exchange, whose barrier isn't given": {"energy_over_the_lowest_site_eV": 0.47, "nearest_neighbours_A": "1 W at 2.25", "height_over_the_clean_slab's_outermost_atom_A": 0.09, "most_displaced_atom_of_the_slab": "Cu, by 2.38 Å, with its neighbours 1 Cu at 2.38, 1 Cu at 2.39, 1 W at 2.52, 1 Mo at 2.69 Å", "adatom's_Bader_charge_e": 0.43, "adatom's_Hirshfeld_moment_muB_along_the_top_layer's": 0.0, "adatom's_rough_share_of_the_motion_along_the_path": 0.09, "atoms_around_the_adatom_A": "Mo 0.00 0.00 0.00; W 1.61 1.57 0.10; Cu 0.91 0.81 -2.19; Cu 2.51 -0.86 -0.01; Cu -0.77 2.55 0.03; Cu -1.63 0.92 -1.93; Cu -1.59 -1.54 1.53; Cu 0.99 -1.73 -1.91; Cu -0.28 -2.75 -0.07; Cu -2.76 -0.35 -0.17; Cu -1.53 -1.63 -1.91; Cu -0.36 -0.47 -3.79; Cu 0.86 3.28 -1.87; W -3.25 2.13 -0.14; Cu 3.36 0.71 -1.89; W 2.14 -3.36 -0.15; W -2.89 -3.00 -0.07"}, "end of the exchange": {"energy_over_the_lowest_site_eV": -0.637, "nearest_neighbours_A": "1 W at 2.42, 2 Cu at 2.48, 1 W at 2.49, 1 Cu at 2.51, 1 Cu at 2.52", "height_over_the_clean_slab's_outermost_atom_A": 0.01, "most_displaced_atom_of_the_slab": "Cu, by 2.35 Å, with its neighbours 1 Cu at 2.35, 1 Mo at 2.48, 1 Cu at 2.57, 1 W at 2.69 Å", "adatom's_Bader_charge_e": 0.37, "adatom's_Hirshfeld_moment_muB_along_the_top_layer's": 0.0, "atoms_around_the_adatom_A": "Mo 0.00 0.00 0.00; W 0.93 2.24 0.00; Cu -0.39 1.22 -2.12; Cu -1.05 -1.44 1.73; W 0.86 -2.34 0.07; Cu -0.40 -1.38 -2.06; Cu 2.51 -0.08 0.25; Cu -2.72 -0.10 0.30; Cu -1.59 2.27 -0.11; Cu 2.13 1.14 -1.94; Cu -1.65 -2.62 -0.22; Cu 2.10 -1.32 -1.92; Cu -2.87 1.11 -1.95; Cu -2.90 -1.34 -1.95; Cu 0.90 -0.10 -3.76; Cu -1.65 -0.10 -3.77; Cu -0.35 3.68 -1.85; Cu 3.47 2.26 -0.12"}, "other site 1": {"energy_over_the_lowest_site_eV": 0.001, "nearest_neighbours_A": "1 W at 2.19", "height_over_the_clean_slab's_outermost_atom_A": 1.41, "most_displaced_atom_of_the_slab": "Cu, by 1.36 Å, with its neighbours 1 Cu at 2.50, 2 Cu at 2.51, 1 Cu at 2.56, 1 Cu at 2.60, 1 W at 2.66, 1 W at 2.70, 1 Cu at 2.73 Å", "adatom's_Bader_charge_e": 0.25, "adatom's_Hirshfeld_moment_muB_along_the_top_layer's": 0.0, "atoms_around_the_adatom_A": "Mo 0.00 0.00 0.00; W -1.20 1.23 -1.35; Cu 1.44 1.32 -1.49; Cu -1.17 -1.61 -1.46; Cu 1.39 -1.66 -1.42; Cu 0.11 -0.22 -3.17; Cu 0.06 3.59 -1.17; Cu -2.43 -0.20 -3.23; Cu 0.10 2.31 -3.35; Cu 2.60 -0.22 -3.23; Cu -3.72 1.22 -1.51"}, "rearranged structure": {"energy_over_the_lowest_site_eV": -0.865, "nearest_neighbours_A": "1 W at 2.36, 1 W at 2.49, 1 Cu at 2.51", "height_over_the_clean_slab's_outermost_atom_A": 0.08, "most_displaced_atom_of_the_slab": "Cu, by 2.69 Å, with its neighbours 1 Cu at 2.40, 1 W at 2.51, 1 Mo at 2.51 Å", "adatom's_Bader_charge_e": 0.29, "adatom's_Hirshfeld_moment_muB_along_the_top_layer's": 0.0, "atoms_around_the_adatom_A": "Mo 0.00 0.00 0.00; W 0.21 -2.35 -0.08; W 0.21 2.48 -0.09; Cu 1.01 1.24 1.93; Cu -1.28 -1.20 -1.97; Cu -1.27 1.31 -1.95; Cu 1.27 -1.19 -2.05; Cu -2.69 0.08 -0.14; Cu 1.27 1.30 -2.03; Cu 2.55 -1.20 0.18; Cu 2.61 1.34 0.14; Cu -2.50 -2.39 -0.18; Cu -2.49 2.56 -0.20; Cu -0.03 0.07 -3.79"}}, "in_the_other_searches": {"RPBE": {"lowest site": {"nearest_neighbours_A": "1 W at 2.19", "size_of_the_adatom's_moment_muB": 0.17}, "saddle of the easiest hop": {"nearest_neighbours_A": "1 W at 2.18", "size_of_the_adatom's_moment_muB": 0.01}}}, "clean_surface": {"work_function_eV": {"PBEsol": 4.61, "r²SCAN+rVV10": 4.69, "RPBE": 4.44}, "top_layer's_d_band_centre_from_the_Fermi_level_eV": {"PBEsol": {"Cu": -2.6, "W": -0.45}}, "largest_Hirshfeld_moment_of_an_atom_muB": {"PBEsol": 0.4, "r²SCAN+rVV10": 1.76, "RPBE": 1.66}}, "free_atom": {"moment_muB": {"PBEsol": 6.0, "r²SCAN+rVV10": 6.0, "RPBE": 6.0}}, "notes_on_the_results": {"doubts": ["The search in RPBE ended with a site or path that DFT hadn't converged and that might change a barrier.", "PBEsol converged on a lower minimum than the one given, which the search's last paths don't include, so it may have missed a lower site.", "RPBE converged on a lower minimum than the one given, which the search's last paths don't include, so it may have missed a lower site.", "The search met a structure in which the atom has gone beneath the surface, or displaced or reacted with its atoms, and which is 0.86 eV lower in PBEsol and 0.87 eV lower in RPBE. So any barriers are those of a metastable adatom, and the barrier to that structure, which wasn't calculated, may be lower.", "In PBEsol and RPBE a path between sites that is lower than the hop leads down into a rearranged structure, on the corrected potential. It wasn't counted as a hop, so the atom may well sink or react before it hops, and no rates are given.", "At the saddle of the hop an atom far from the adatom has moved by 0.7 Å, so its energy probably depends on the cell's size."]}, "run_times": ["r²SCAN+rVV10 relaxation of a bulk metal in the DFT code (1 atoms): 8 s on 8 vCPUs (AMD EPYC).", "r²SCAN+rVV10 relaxation of a clean slab (80 atoms): 1,097 s on 16 vCPUs (AMD EPYC).", "PBEsol relaxation of a bulk metal in the DFT code (1 atoms): 7 s on 8 vCPUs (AMD EPYC).", "PBEsol relaxation of a clean slab, 2 runs (80 atoms): 72 to 1,019 s each on 16 vCPUs (AMD EPYC).", "search for sites and paths on the learned potential PET-MAD-S v1.6.0 (81 atoms): 2,622 s on 8 vCPUs (AMD EPYC).", "PBEsol single points that steer the search in the DFT code, 19 runs (81 atoms): 239 to 2,864 s each on 16 vCPUs (AMD EPYC, AMD EPYC 9755, Intel Xeon, Intel Xeon 6975P-C).", "search for sites and paths on the learned potential PET-OMAD-S v1.0.0, corrected to the DFT points so far, 47 runs (81 atoms): 443 to 3,414 s each on 16 vCPUs (AMD EPYC, Intel Xeon).", "PBEsol points that settle a minimum, and its search for lower states, in the DFT code, 7 runs (81 atoms): 622 to 3,786 s each on 16 vCPUs (AMD EPYC, AMD EPYC 9755, Intel Xeon, Intel Xeon 6975P-C).", "PBEsol points that settle a saddle, and its search for lower states, in the DFT code, 7 runs (81 atoms): 629 to 2,036 s each on 16 vCPUs (AMD EPYC, Intel Xeon, Intel Xeon 6975P-C).", "PBEsol single point of a clean slab, with the search for lower states, in the DFT code (80 atoms): 892 s on 16 vCPUs (AMD EPYC).", "PBEsol states of a free atom in the DFT code (1 atoms): 10 s on 8 vCPUs (AMD EPYC).", "r²SCAN+rVV10 single point of a clean slab, with the search for lower states, in the DFT code (80 atoms): 1,216 s on 16 vCPUs (AMD EPYC).", "r²SCAN+rVV10 states of a free atom in the DFT code (1 atoms): 25 s on 8 vCPUs (AMD EPYC).", "r²SCAN+rVV10 points that settle a saddle, and its search for lower states, in the DFT code, 3 runs (81 atoms): 2,835 to 5,028 s each on 16 vCPUs (AMD EPYC, Intel Xeon).", "r²SCAN+rVV10 points that settle a minimum, and its search for lower states, in the DFT code, 2 runs (81 atoms): 3,090 to 6,924 s each on 16 vCPUs (Intel Xeon).", "RPBE relaxation of a bulk metal in the DFT code (1 atoms): 6 s on 8 vCPUs (AMD EPYC).", "RPBE relaxation of a clean slab, 2 runs (80 atoms): 41 to 694 s each on 16 vCPUs (AMD EPYC).", "RPBE single point of a clean slab, with the search for lower states, in the DFT code (80 atoms): 977 s on 16 vCPUs (AMD EPYC).", "RPBE states of a free atom in the DFT code (1 atoms): 9 s on 8 vCPUs (AMD EPYC).", "RPBE points that settle a saddle, and its search for lower states, in the DFT code, 8 runs (81 atoms): 1,105 to 7,053 s each on 16 vCPUs (AMD EPYC, Intel Xeon).", "RPBE points that settle a minimum, and its search for lower states, in the DFT code, 6 runs (81 atoms): 1,372 to 3,777 s each on 16 vCPUs (AMD EPYC, Intel Xeon).", "RPBE single points that steer the search in the DFT code, 22 runs (81 atoms): 608 to 4,261 s each on 16 vCPUs (AMD EPYC, AMD EPYC 9755, Intel Xeon).", "search for sites and paths on the learned potential PET-OMAD-S v1.0.0, corrected to the DFT points so far (81 atoms): 1,231 s on 8 vCPUs (AMD EPYC).", "RPBE single points that steer the search in the DFT code, 49 runs (81 atoms): 22 to 141 s each on one H100.", "RPBE points that settle a minimum, and its search for lower states, in the DFT code, 25 runs (81 atoms): 47 to 222 s each on one H100.", "RPBE points that settle a saddle, and its search for lower states, in the DFT code, 31 runs (81 atoms): 55 to 200 s each on one H100.", "PBEsol single points that steer the search in the DFT code, 5 runs (81 atoms): 22 to 63 s each on one H100.", "PBEsol points that settle a minimum, and its search for lower states, in the DFT code (81 atoms): 41 s on one H100.", "PBEsol points that settle a saddle, and its search for lower states, in the DFT code, 4 runs (81 atoms): 51 to 78 s each on one H100.", "r²SCAN+rVV10 points that settle a saddle, and its search for lower states, in the DFT code (81 atoms): 123 s on one H100.", "PBEsol relaxation of a clean slab (80 atoms): 21 s on one H100.", "PBEsol single point of a clean slab, with the search for lower states, in the DFT code (80 atoms): 26 s on one H100.", "r²SCAN+rVV10 relaxation of a clean slab (80 atoms): 20 s on one H100.", "r²SCAN+rVV10 single point of a clean slab, with the search for lower states, in the DFT code (80 atoms): 65 s on one H100.", "RPBE relaxation of a clean slab (80 atoms): 15 s on one H100.", "RPBE single point of a clean slab, with the search for lower states, in the DFT code (80 atoms): 70 s on one H100."]}